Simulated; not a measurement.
{"formula": "Ba5Ga2Se8", "space_group": "Cmce", "property": "band gap", "method": {"name": "HSE06, without phonons or spin–orbit coupling, but for the values that name the coupling", "program": "dft", "known_error": "In our tests on 150 semiconductors to which it gave 1 to 4 eV, HSE06 missed the measured gap by 0.3 eV on average, and was up to about 1 eV too narrow in ionic ones."}, "notes": ["In our tests on 16 gaps under 4 eV, HSE06 with the coupling was 0.2 eV narrower than measured on average, and it can be 1 eV narrower in an ionic crystal."], "values": {"band_gap_eV": 2.86, "gap_type": "direct", "valence_top_at": "Γ", "conduction_bottom_at": "Γ", "least_direct_gap_eV": 2.86, "band_gap_with_spin_orbit_eV": 2.75}, "structure": {"cell": {"a": 23.483, "b": 12.485, "c": 12.229}, "sites": [["Ba", "8e", 0.25, 0.2451, 0.25], ["Ba", "16g", 0.0968, 0.1575, 0.5049], ["Ba", "16g", 0.1, 0.0032, 0.8445], ["Ga", "8d", 0.2499, 0, 0], ["Ga", "8f", 0, 0.1864, 0.2299], ["Se", "8f", 0, 0.0229, 0.348], ["Se", "8f", 0, 0.1465, 0.0308], ["Se", "16g", 0.0928, 0.2448, 0.7575], ["Se", "16g", 0.1866, 0.0006, 0.6521], ["Se", "16g", 0.1873, 0.1517, 0.0016]], "relaxed_in": "r²SCAN+rVV10", "starting_structure": "a calculated one from the Materials Project"}, "ground_state": {"method": "r²SCAN+rVV10", "program": "dft", "energy_above_hull_meV_per_atom": 0, "band_gap_eV": 2.36, "magnetic_order": "none"}, "notes_on_the_results": {"notes": ["HSE06 with spin–orbit coupling wasn't run, since it would probably need more memory than a run is given here.", "The gap with spin–orbit coupling is HSE06's, less the 0.11 eV that the coupling takes from the gap in r²SCAN on this structure."]}, "run_times": {"this_property": ["HSE06 single point (60 atoms, 4 k-points): 54 s on 32 vCPUs (AMD EPYC).", "r²SCAN single point, 2 runs (60 atoms): 17 s (6 k-points) and 36 s (3×3×3 k-mesh) on 16 vCPUs (AMD EPYC).", "r²SCAN single point with band energies, 2 runs (60 atoms, 6 k-points): 22 s (bands at 4 k-points) and 81 s (bands at 24 k-points) on 16 vCPUs (AMD EPYC).", "r²SCAN+SOC single point with band energies (60 atoms, 6 k-points, with a search for the band edges over many further k-points): 3.2 min on 16 vCPUs (AMD EPYC).", "Together these used 2.0 vCPU-hours.", "Of these, the runs added for a study of the band edges with spin–orbit coupling (methods run: r²SCAN, r²SCAN+SOC) used 92 vCPU-minutes.", "A calculation may also rest on runs that weren't added for it."]}}